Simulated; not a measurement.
{"formula": "Mg4CdS5", "space_group": "I-4m2", "property": "surface energy and band edges", "of": {"face": "(0 0 1)", "termination": "half a plane of Cd, with S at 1.54 Å beneath it as cut"}, "method": {"name": "r²SCAN on a slab, with HSE06 for the band edges that are marked so", "program": "dft", "known_error": "In our tests on ten faces, ionisation energies were on average 0.4 eV off in HSE06 and 0.8 in r²SCAN, and up to 1.1 and 1.7 too low (MgO), and seven faces' affinities 0.3 and 0.4 eV off on average, and up to 0.9 and 1.2; the surface energy is untested."}, "notes": ["The cut leaves half of one plane on each side, and a face that ends in a whole plane can have very different values.", "The cut breaks 12.3 Cd–S (2.54 Å) bonds per nm², for the two new faces together.", "The slab is bare and stoichiometric. A learned potential (PET-OMat) chose its cut and starting positions, from which r²SCAN relaxed it, with its middle held. A reconstruction may have been missed.", "The remaining notes are on the crystal's structure and ground state.", "The gap in r²SCAN is typically 20 to 30% too narrow, by our tests."], "caution": "Some of these results are doubtful; see the notes after them.", "values": {"surface_energy_J_per_m2": 0.72, "ionisation_energy_eV": 6.23, "electron_affinity_eV": 2.98, "ionisation_energy_hse06_eV": 6.58, "electron_affinity_hse06_eV": 2.84, "gap_at_face_eV": 3.25, "tensile_surface_stress_averaged_over_directions_N_per_m": -0.3, "outer_atoms_move_out_from_slab_middle_A": {"Cd": -1.15}}, "structure": {"cell": {"a": 4.037, "c": 28.479}, "sites": [["Mg", "4e", 0, 0, 0.2009], ["Mg", "4e", 0, 0, 0.3974], ["Cd", "2a", 0, 0, 0], ["S", "2c", 0, 0.5, 0.25], ["S", "4f", 0, 0.5, 0.054], ["S", "4f", 0, 0.5, 0.6518]], "relaxed_in": "r²SCAN", "starting_structure": "a calculated one, made by putting other elements into a structure from the Materials Project or the Crystallography Open Database and relaxing it with the learned potential PET-OMat", "slab": {"atoms": 40, "thickness_A": 28.5, "surface_cell": {"a": 5.71, "b": 5.71, "gamma": 90.0}}}, "ground_state": {"method": "r²SCAN", "program": "dft", "energy_above_hull_meV_per_atom": 27, "magnetic_order": "none"}, "notes_on_the_results": {"notes": ["Relaxing moves Cd atoms by up to 1.2 Å, so the values are of a face that has rearranged, and may no longer end as it was cut.", "The remaining notes are on the crystal's structure and ground state.", "Another structure of this formula, one from Alexandria in space group P3m1, lies 6 meV per atom below the crystal."]}, "run_times": {"this_property": ["The learned potential PET-OMat, first guess at the structure, which DFT may not use (10 atoms): 15 s on 4 vCPUs (Intel Xeon).", "The learned potential PET-OMat, screening and relaxations of candidate slabs, 4 runs (at most 128 atoms): from 41 s (1 face) to 11 min (14 faces) on 16 vCPUs, summing to 14 min.", "r²SCAN relaxation in a fixed cell, 6 runs (cell with vacuum): from 9 s (20 atoms, 9 k-points, 3 steps) to 78 s (90 atoms, 4 k-points, 5 steps) on 16 vCPUs (AMD EPYC), summing to 3.9 min.", "r²SCAN single point, 11 runs: from 19 s (60 atoms, 3 k-points, cell with vacuum) to 2.6 min (50 atoms, 56 k-points, cell with vacuum) on 16 vCPUs (AMD EPYC), summing to 10 min.", "r²SCAN single point, 7 runs: from 10 s (10 atoms, 48 k-points) to 58 s (60 atoms, 3 k-points, cell with vacuum) on 4 vCPUs (AMD EPYC), summing to 2.5 min.", "r²SCAN single point with band energies, 3 runs (cell with vacuum): from 46 s (40 atoms, 16 k-points, bands at 28 k-points) to 3.0 min (90 atoms, 5 k-points, bands at 15 k-points) on 16 vCPUs (AMD EPYC), summing to 6.7 min.", "r²SCAN single point with band energies (10 atoms, 25 k-points, bands at 1 k-point): 7 s on 4 vCPUs (AMD EPYC).", "HSE06 single point (10 atoms, 25 k-points): 11 s on 16 vCPUs (AMD EPYC).", "HSE06 single point (60 atoms, 3 k-points, cell with vacuum): 14 min on 32 vCPUs (AMD EPYC).", "HSE06 single point, 2 runs (cell with vacuum): 2.8 min (20 atoms, 9 k-points) and 18 min (60 atoms, 3 k-points) on 16 vCPUs (AMD EPYC).", "Together these used 22 vCPU-hours.", "These runs were for 5 cuts of its faces together."]}}